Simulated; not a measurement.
{"formula": "LiNbO3", "space_group": "R3c", "property": "the elastic constants, and the bulk, shear and Young's moduli", "method": {"name": "small strains, starting from the crystal as relaxed in revPBE+D3", "program": "our DFT code", "run_in": "revPBE+D3", "as_run": ["Our DFT code strained the relaxed crystal, in revPBE+D3."], "in_general": "The cell is strained slightly along each independent direction, its atoms are relaxed, and the elastic constants are read from the stresses, in the ground state's own method and magnetic order. The moduli are Hill's means for a dense polycrystal at 0 K. They say how a perfect crystal gives at first, and nothing of when it yields or breaks. Our DFT code, VASP or ABINIT gives the forces and stresses, and our own scripts fit the constants to them. Outside our DFT code they also relax the atoms, and they correct VASP's stress for its cutoff."}, "notes": ["Our DFT code strained the relaxed crystal, in revPBE+D3."], "structure": {"cell": {"a": 5.121, "c": 13.872}, "sites": [["Li", "6a", 0, 0, 0], ["Nb", "6a", 0, 0, 0.2185], ["O", "18b", 0.0404, 0.3441, 0.2811]], "relaxed_in": "revPBE+D3", "starting_structure": "a measured one from the Crystallography Open Database"}, "values": {"bulk_modulus_in_GPa": 115, "shear_modulus_in_GPa": 63, "Young's_modulus_in_GPa": 160}, "notes_on_the_results": {"notes": ["Elastic constants in GPa (atoms relaxed under strains of about 1%, x along a and y in the plane of a and b): C₁₁ = 203, C₁₂ = 66.6, C₁₃ = 68.0, C₃₃ = 226, C₄₄ = 55.9, C₁₄ = 12.0.", "A polycrystal, by Hill's mean: bulk modulus 115 GPa, shear modulus 63.1 GPa, Young's modulus 160 GPa, Poisson's ratio 0.27."]}, "run_times": {"this_calculation": ["Our DFT code, revPBE+D3 relaxation in a fixed cell for the elastic constants, 5 runs (10 atoms, 6×6×6 k-mesh): from 13 s (5 steps) to 43 s (10 steps) on 4 vCPUs (AMD EPYC), summing to 2.7 min."]}}